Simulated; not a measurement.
{"formula": "MgZnTe2", "space_group": "P3m1", "property": "relaxed structure and formation energy", "method": {"name": "r²SCAN+rVV10", "program": "dft", "known_error": "On compounds with a large volume per atom in our tests, it missed measured formation enthalpies by 0.06 eV per atom and volumes by 1.7% on average. Its competing phases and elements may have used any of our builds. Put on one zero, their energies agreed within 0.13 meV per atom in nine of ten, but about one magnetic run in fifty ended in another state."}, "notes": ["A learned potential took the relaxation's first steps, and DFT finished it. No distortion of lower symmetry was looked for, except any that an order of spins or orbitals brings, so the crystal may be unstable against one.", "The values with spin–orbit coupling rest on a further run, with no atom moved. All the others leave it out.", "The hull is built from a list of measured and predicted phases of these elements, in the same method. Most of those were relaxed by a learned potential and then loosely by DFT, which in a few left the potential's cell as it was.", "A label such as Te1 counts that element's sites, in the structure's order.", "The formation energy is relative to hcp Mg, hcp Zn and trigonal Te.", "The gap in r²SCAN+rVV10 is typically 20 to 30% too narrow, by our tests.", "With spin–orbit coupling a gap in r²SCAN+rVV10 is usually too narrow, so it needn't be nearer the real one than the gap without."], "structure": {"cell": {"a": 4.411, "c": 7.3}, "sites": [["Mg", "1a", 0, 0, 0], ["Zn", "1b", "1/3", "2/3", 0.4986], ["Te", "1a", 0, 0, 0.3829], ["Te", "1b", "1/3", "2/3", 0.8605]], "relaxed_in": "r²SCAN+rVV10", "before_relaxation": {"source": "a calculated one from the Alexandria database", "space_group": "P3m1", "cell": {"a": 4.472, "c": 7.389}, "sites": [["Mg", "1a", 0, 0, 0], ["Zn", "1b", "1/3", "2/3", 0.4992], ["Te", "1a", 0, 0, 0.3829], ["Te", "1b", "1/3", "2/3", 0.8624]]}}, "values": {"formation_energy_eV_per_atom": -0.754, "energy_above_hull_meV_per_atom": 27, "cohesive_energy_eV_per_atom": 2.88, "band_gap_eV": 1.84, "gap_is_direct": true, "least_direct_gap_eV": 1.84, "density_g_per_cm3": 4.66, "volume_Å3_per_atom": 30.75, "magnetic_order": "none", "formation_energy_with_spin_orbit_eV_per_atom": -0.745, "band_gap_with_spin_orbit_eV": 1.57, "least_direct_gap_with_spin_orbit_eV": 1.57, "dimensions_of_bonding": 3, "is_polar": true, "nearest_neighbours_Å": {"Zn–Te": 2.64, "Mg–Te": 2.74}, "neighbours": {"Mg": "4 Te (3 at 2.74 and 1 at 2.79 Å) [MgTe₄ tetrahedron]", "Zn": "4 Te (1 at 2.64 and 3 at 2.68 Å) [ZnTe₄ tetrahedron]", "Te1": "3 Zn at 2.68 Å and 1 Mg at 2.79 Å", "Te2": "1 Zn at 2.64 Å and 3 Mg at 2.74 Å"}, "lowest_mixture_of_other_formulas": [{"formula": "MgTe", "space_group": "P6_3mc", "share_of_atoms": 0.5, "formation_energy_eV_per_atom": -1.029, "structure_is_from": "the Materials Project"}, {"formula": "ZnTe", "space_group": "F-43m", "share_of_atoms": 0.5, "formation_energy_eV_per_atom": -0.534, "structure_is_from": "the Materials Project"}], "energy_above_that_mixture_meV_per_atom": 27}, "notes_on_the_results": {"notes": ["Through its 4 Te, Mg shares corners with 6 Mg (Mg–Te–Mg 107°) and 6 Zn. Through its 4 Te, Zn shares corners with 6 Mg and 6 Zn (Zn–Te–Zn 111°).", "Another structure of this formula, one from Alexandria in space group I-42d, lies 11 meV per atom below the crystal. That structure has a formation energy of −0.766 eV per atom and 30.5 Å³ per atom, and is listed with 8 atoms in its primitive cell. On its own mesh of k-points, that structure's gap is 2.5 eV in r²SCAN+rVV10.", "No moments survive from a start with parallel spins.", "The band gap is direct, at Γ."]}, "run_times": {"relaxation_and_ground_state": ["The learned potential PET-MAD, first guess at the structure, which DFT may not use (4 atoms): 14 s on 4 vCPUs (AMD EPYC).", "r²SCAN+rVV10 single point, 3 runs (4 atoms): from 5 s (75 k-points) to 8 s (100 k-points, spin-polarised) on 4 vCPUs (AMD EPYC), summing to 19 s.", "r²SCAN+rVV10 relaxation (4 atoms, 100 k-points, 5 steps): 7 s on 4 vCPUs (AMD EPYC).", "r²SCAN+rVV10 single point with band energies, 2 runs (4 atoms, 100 k-points): 5 s (bands at 7 k-points) and 9 s (bands at 68 k-points) on 4 vCPUs (AMD EPYC).", "r²SCAN+rVV10+SOC single point with band energies (4 atoms, 75 k-points, bands at 9 k-points): 9 s on 4 vCPUs (AMD EPYC).", "r²SCAN+rVV10+SOC single point with band energies (4 atoms, 75 k-points, with a search for the band edges over many further k-points): 7 s on 16 vCPUs (AMD EPYC).", "Together these used 6.1 vCPU-minutes."]}}